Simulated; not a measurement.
{"formula": "Ba3Sr4O7", "space_group": "Immm", "property": "point defect", "of": {"defect": "interstitial Ba"}, "method": {"name": "HSE06 supercell at one k-point, with the atoms held where r²SCAN left them after a search in PBEsol, and corrected for its size", "program": "VASP 6.6.1, with our DFT code for the band gap and the permittivities, and pydefect 0.10.1 for the correction", "known_error": "This sort of defect wasn't checked systematically, but donors' levels deeper than 0.1 eV were 0.3 eV from measured ones on average, and anion vacancies' 0.5 eV."}, "notes": ["Charges from +2 to 0 were calculated, in a supercell of 84 atoms whose images lie 11.3 Å apart. There, at one mean-value k-point, away from Γ, VASP relaxed six defect structures with PBEsol, and then, with r²SCAN, the best at each charge that the defect held. A relaxation stops, often at its first step in the second functional, once it is predicted to gain under 4 meV more in the first or 8 meV in the second, and that gain is counted. One that runs out of steps may have up to 50 meV left. The size correction (after Kumagai and Oba) uses a static permittivity of 28 to 43 by axis.", "Only its likeliest places were calculated, so a lower one may have been missed. Only the nearest neighbours are listed, so longer bonds may be left out.", "The remaining notes are on the crystal's structure and ground state.", "The gap in r²SCAN is typically 20 to 30% too narrow, by our tests."], "caution": "Some of these results are doubtful; see the notes after them.", "values": {"host_band_gap_eV": 3.86, "stable_charges": [2, 1, 0], "further_charges_may_be_stable": true, "transition_levels": [{"charges": "+2/+1", "above_valence_band_eV": null, "below_conduction_band_eV": null}, {"charges": "+1/0", "above_valence_band_eV": null, "below_conduction_band_eV": null}]}, "structure": {"cell": {"a": 3.763, "b": 5.336, "c": 26.466}, "sites": [["Ba", "2a", 0, 0, 0], ["Ba", "4i", 0, 0, 0.1451], ["Sr", "4i", 0, 0, 0.2852], ["Sr", "4i", 0, 0, 0.4282], ["O", "2d", 0.5, 0, 0.5], ["O", "4j", 0.5, 0, 0.0735], ["O", "4j", 0.5, 0, 0.2221], ["O", "4j", 0.5, 0, 0.3597]], "relaxed_in": "r²SCAN", "starting_structure": "a calculated one from the Materials Project"}, "ground_state": {"method": "r²SCAN", "program": "our DFT code", "energy_above_hull_meV_per_atom": 36, "magnetic_order": "none"}, "notes_on_the_results": {"notes": ["VASP then ran HSE06 on three of the defect's structures and on the perfect cell, with the atoms held. Those are the states that were stable in r²SCAN or might become so, and the hybrid hasn't tested any other charge. The valence-band top is the perfect cell's highest level, moved by r²SCAN's step from its k-point to the true top, and the gap of 3.9 eV is HSE06's by our DFT code.", "A carrier is widely spread in the hybrid. In so small a cell its exchange with itself and the size correction then make its level too deep, so that isn't settled.", "As the Fermi level rises through the gap, the defect's charge goes from +2 to +1, then 0. (+2/+1) isn't settled, and came out 3.61 eV above the valence-band top and 0.25 eV below the conduction-band bottom. (+1/0) isn't settled, and came out 3.66 eV above the valence-band top and 0.19 eV below the conduction-band bottom. No negative state was found to be stable in the gap.", "Counting from the valence-band top, the study from r²SCAN's energies, in the same gap, has (+2/+1) at 3.80 eV; (+1/0) at 3.85 eV.", "At a charge of +2, it has 4 O at 2.40 to 2.48 Å, and 2 Ba atoms have moved 0.7 to 0.8 Å away from it. At a charge of +1, with one unpaired electron, it has 4 O at 2.42 to 2.49 Å and 2 Sr at 2.94 Å, and 2 Ba atoms have moved 0.7 Å away from it. At a charge of 0, it has 4 O at 2.44 to 2.50 Å and 2 Sr at 2.92 Å.", "At a charge of +1 and 0 a carrier has a wide orbital, which in so small a cell gains up to 0.08 eV too much by exchange with itself, so it may be bound that much less.", "No run was made at a negative charge, since the search stops where PBEsol shows no level of the defect's own for more electrons, so such a state isn't ruled out.", "HSE06 often makes so wide a gap too narrow, by a few tenths of an eV or, in the widest, by over 2 eV, so levels may lie further from one edge or both than is given, and one just inside the true gap may be missed."]}, "run_times": {"this_property": ["Our DFT code, r²SCAN single point (14 atoms, 48 k-points): 7 s on 4 vCPUs (Intel Xeon 6975P-C).", "Our DFT code, HSE06 single point with band energies (14 atoms, 49 k-points, bands at 3 k-points): 86 s on 16 vCPUs (AMD EPYC).", "Our DFT code, r²SCAN single point with band energies (14 atoms, 120 k-points, bands at 4 k-points): 12 s on 4 vCPUs (Intel Xeon 6975P-C).", "Our DFT code, r²SCAN DFPT Γ-point phonons, permittivity and Born charges with their ground state (14 atoms, 49 k-points, further k-points of its own for the field's response): 91 s on 4 vCPUs (Intel Xeon 6975P-C).", "pydefect, finite-size charge corrections, 8 runs: 2 to 4 s each on 4 vCPUs (AMD EPYC), summing to 22 s.", "Its runs, timed or not, include those on the perfect crystal, and the semilocal search for the defect's structures."]}}